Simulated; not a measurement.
{"formula": "Ce3Rh2Si2", "space_group": "Pbcm", "property": "a calculation that gave no result", "of": {"calculation": "small strains"}, "method": {"name": "small strains, for the crystal as relaxed in r²SCAN", "program": "The DFT code for the ground state"}, "notes": ["The remaining notes are on the crystal's structure and ground state.", "r²SCAN leaves the 4f electron of trivalent Ce at the Fermi level, which can make an insulator a metal. A partly filled 4f shell has several states in r²SCAN, and a calculation can end in one that is up to 0.1 eV per atom above the lowest.", "r²SCAN can give a metal moments that are too large, or that the real one lacks, and can choose the wrong order."], "structure": {"cell": {"a": 5.644, "b": 7.991, "c": 13.157}, "sites": [["Ce", "4d", 0.1434, 0.2479, 0.25], ["Ce", "8e", 0.3552, 0.6064, 0.5989], ["Rh", "8e", 0.1234, 0.537, 0.0909], ["Si", "4c", 0.1412, 0.25, 0], ["Si", "4d", 0.3491, 0.6017, 0.25]], "relaxed_in": "r²SCAN", "starting_structure": "a calculated one from the Materials Project"}, "ground_state": {"method": "r²SCAN", "program": "dft", "energy_above_hull_meV_per_atom": 0, "magnetic_order": "antiferromagnetic"}, "notes_on_the_results": {"notes": ["A strained cell's calculation didn't finish."]}, "run_times": {"this_calculation": ["r²SCAN relaxation in a fixed cell for the elastic constants, with its SCF unconverged, 7 runs (28 atoms, 280 k-points, spin-polarised): 29 min to 2.2 h each on 16 vCPUs, summing to 8.6 h.", "r²SCAN relaxation in a fixed cell for the elastic constants, 2 runs (28 atoms, 280 k-points, spin-polarised): 4.0 h (6 steps) and 4.7 h (5 steps) on 16 vCPUs (Intel Xeon).", "r²SCAN relaxation in a fixed cell for the elastic constants, unfinished (28 atoms, 280 k-points, spin-polarised): 5.0 h on 16 vCPUs (Intel Xeon).", "Together these used 356 vCPU-hours."]}}